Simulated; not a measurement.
{"formula": "KRuO4", "space_group": "I4_1/a", "property": "electric field gradients and quadrupole couplings", "method": {"name": "r²SCAN", "program": "dft", "known_error": "In our tests on 74 crystals, none a known magnet or with a U, 83 quadrupole couplings lay typically 10% from the measured ones, but small ones can be far off, and in four salts with nearly degenerate d orbitals Fe's Mössbauer splittings were mostly 1.6 to 3 times too large."}, "notes": ["The gradients are for atoms at rest. Vzz is the tensor's principal value of largest size. A coupling is the size of eQVzz/h, for the isotope's tabulated quadrupole moment Q (Stone, IAEA, INDC(NDS)-0833, 2021).", "The gradients are those of the magnetic state, whose order, uneven filling of the orbitals or slight distortion can give a site a gradient or an asymmetry that the structure's symmetry forbids. Where it makes a site's atoms differ, the largest is given. An NQR line leaves out the hyperfine field of that order, which would split it.", "The remaining notes are on the crystal's structure and ground state.", "r²SCAN can choose the wrong magnetic order, or give one to a crystal that really has none."], "caution": "Some of these results are doubtful; see the notes after them.", "structure": {"origin_choice": 2, "cell": {"a": 5.652, "c": 12.607}, "sites": [["K", "4a", 0, 0.25, 0.125], ["Ru", "4b", 0, 0.25, 0.625], ["O", "16f", 0.1227, 0.0248, 0.6991]], "relaxed_in": "r²SCAN", "starting_structure": "a measured one from the Crystallography Open Database"}, "values": {"sites": {"K": {"Vzz_1e21_V_per_m2": -0.182, "asymmetry": 0.0, "Vzz_axis": "along c", "isotope": "39K", "quadrupole_coupling_size_MHz": 0.265, "highest_NQR_line_MHz": 0.132}, "Ru": {"Vzz_1e21_V_per_m2": -12.8, "asymmetry": 0.0, "isotope": "101Ru", "quadrupole_coupling_size_MHz": 142, "highest_NQR_line_MHz": 42.7}, "O": {"Vzz_1e21_V_per_m2": 7.81, "asymmetry": 0.91, "isotope": "17O", "quadrupole_coupling_size_MHz": 4.84, "highest_NQR_line_MHz": 1.3}}}, "ground_state": {"method": "r²SCAN", "program": "dft", "energy_above_hull_meV_per_atom": 0, "magnetic_order": "antiferromagnetic"}, "notes_on_the_results": {"notes": ["Where the asymmetry is near 1, Vzz's sign and axis say little.", "The remaining notes are on the crystal's structure and ground state.", "Without a U, the gap in r²SCAN of a compound with moments on an open d shell can be several times too narrow.", "The ground state leaves out spin–orbit coupling, which is strong on Ru, and can change or remove the moments, and with them the order and any gap."]}, "run_times": {"this_property": ["r²SCAN single point with electric field gradients (12 atoms, 180 k-points, spin-polarised): 29 s on 16 vCPUs (AMD EPYC)."]}}